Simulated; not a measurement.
{"series": "Loss of Cp from AlCpZ2 as a radical, in the gas", "what_changes": "the ligand Z, which stays", "about": "These values are gathered from the members' own records, and the series may have further members that aren't given here. A pair of members is compared in the methods that have both. The methods disagree on it if two put it in opposite orders, each by more than any stated margin, and it's otherwise too close to tell if one is within that margin. Signs are counted likewise. A percentage is null where the mean size is within the margin. Agreement between methods doesn't show that they're right.", "quantities": [{"quantity": "the reaction's enthalpy at 298 K, in kJ/mol", "methods_and_checks": ["Single points, in Gaussian bases, on PBE0-D3(BJ) structures, with shared vibrational and spin–orbit terms. CCSD(T) is in a triple-zeta basis, with MP2's correction to quadruple zeta. A member may never have been made. The check that follows covers only the members that are marked as within it. On 36 measured main-group bond enthalpies (nearly all to H, halogens or alkyls, and none of them to Ga or In), ωB97M-V is off by a mean of 10 kJ/mol (3.1%), and passes the marks that were set beforehand."], "members": [{"member": "AlCp3 (Z = Cp)", "ωB97M-V": 272.4, "PBE0-D3(BJ)": 261.5, "r²SCAN-D4": 253.0, "ωB97M(2)": 273.4, "CCSD(T)": 269.5}, {"member": "AlCpMe2 (Z = Me)", "ωB97M-V": 347.0, "PBE0-D3(BJ)": 326.5, "r²SCAN-D4": 318.1, "ωB97M(2)": 342.9, "CCSD(T)": 333.9}, {"member": "AlCpCl2 (Z = Cl)", "ωB97M-V": 347.5, "PBE0-D3(BJ)": 331.5, "r²SCAN-D4": 319.6, "ωB97M(2)": 342.3, "CCSD(T)": 334.7}], "agreement": {"margin": 4.0, "all methods": {"on_each_member's_sign": {"agree": 3, "disagree": 0}, "on_each_pair's_order": {"agree": 2, "disagree": 0, "too_close_to_tell": 1}}, "PBE0-D3(BJ) against ωB97M-V": {"on_each_member's_sign": {"agree": 3, "disagree": 0}, "on_each_pair's_order": {"agree": 2, "disagree": 0, "too_close_to_tell": 1}, "mean_difference": -15.8, "mean_absolute_difference_as_percent_of_the_mean_size": 4.9, "mean_absolute_difference_in_changes_between_members_as_percent_of_their_mean_size": 12.8}, "r²SCAN-D4 against ωB97M-V": {"on_each_member's_sign": {"agree": 3, "disagree": 0}, "on_each_pair's_order": {"agree": 2, "disagree": 0, "too_close_to_tell": 1}, "mean_difference": -25.4, "mean_absolute_difference_as_percent_of_the_mean_size": 7.9, "mean_absolute_difference_in_changes_between_members_as_percent_of_their_mean_size": 12.6}, "ωB97M(2) against ωB97M-V": {"on_each_member's_sign": {"agree": 3, "disagree": 0}, "on_each_pair's_order": {"agree": 2, "disagree": 0, "too_close_to_tell": 1}, "mean_difference": -2.77, "mean_absolute_difference_as_percent_of_the_mean_size": 1.1, "mean_absolute_difference_in_changes_between_members_as_percent_of_their_mean_size": 8.3}, "CCSD(T) against ωB97M-V": {"on_each_member's_sign": {"agree": 3, "disagree": 0}, "on_each_pair's_order": {"agree": 2, "disagree": 0, "too_close_to_tell": 1}, "mean_difference": -9.6, "mean_absolute_difference_as_percent_of_the_mean_size": 3.0, "mean_absolute_difference_in_changes_between_members_as_percent_of_their_mean_size": 13.6}}}]}